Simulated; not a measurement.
{"subject": "Segregation of Ti in place of Al to the Σ3 (111)[1-10] symmetric tilt boundary of RhAl (CsCl type)", "series": ["Guests in place of Al at the Σ3 (111)[1-10] symmetric tilt boundary of RhAl (CsCl type), in which the guest changes", "Ti in place of Al at the grain boundaries of RhAl (CsCl type), in which the boundary changes"], "method": "Plane-wave PAW r²SCAN, at a cutoff of 450 eV, with no spin–orbit coupling, zero-point energy or entropy. The periodic cell has 112 sites and one guest for every 0.61 nm² of the boundary, 8.4 Å from its images. Its size is fixed, and its second boundary, whose atoms are held, is 12.4 Å away. The learned potential PET-MAD proposed forms at the boundary from 24 starts. r²SCAN relaxed 2 of those forms, mostly the likeliest to be lowest. The perfect crystal, in a cell of 128 sites, was searched likewise. Throughout, the perfect crystal included, the guest replaces one Al atom. It may prefer another sort of site, which isn't compared here. A guest beside a vacancy wasn't tried, and a large one may lie lower there. Relaxations ran to 0.015 eV/Å, looser than the program's default, on 6 k-points with a Gaussian smearing of 0.25 eV. Each energy is a single point on 39 k-points, at a smearing of 0.15 eV, with a search for lower electronic states, extrapolated to no smearing. In those the program solves a few k-points and interpolates to the rest, which isn't its default, and the search's trials take a coarser mesh. The other cells' meshes are about as dense. The other methods are such single points on r²SCAN's lowest structures, scaled to their own volume of RhAl: PBEsol (360 eV, lengths × 0.9977) and RPBE (360 eV, lengths × 1.0142). Neighbours are an element's atoms up to 1.25 times as far as its nearest. A Bader charge is left out where the program warned that the basins are ill-defined. A segregation energy is a form's energy less that of the guest's lowest form in the perfect crystal, so a negative one means that the boundary binds it. Whether the guest would dissolve or precipitate isn't tested.", "known_errors": "In our tests on 6 cases in conducting compounds, twice the area moved the lowest segregation energy by 0.03 eV on average (3% of the mean size, and at most 0.05 eV), and the change in the work of separation by 0.02 eV on average (2% of the mean size, and at most 0.03 eV). Harder searches on other potentials found a form over 0.05 eV lower, in the bulk or at the boundary, in 1 of 20 random cases, and on the faces in 1 of 20. The wider cells were of NiAl, RuAl and TiN, the searches were in those, ZrN and TaN, and neither had a silicide or an antisite.", "lab_check": "Too few measurements could be compared to pass or fail our segregation energies in conducting compounds. Against the only one, a loosely measured free energy in NiAl, r²SCAN bound the guest too strongly, by 438% of the measured size.", "clean_boundary": {"method": "r²SCAN", "crystal": "CsCl type", "sigma": 3, "disorientation_deg": 60.0, "energy_J_m2": 1.667, "excess_volume_A": 0.4, "work_of_separation_J_m2": 3.26, "roomiest_hole_radius_A": 2.08, "roomiest_hole_radius_in_the_bulk_A": 1.67, "repeat_in_coincidence_cells": 1, "found_by": "A search of 989 trials on interatomic potentials, ranked by the learned PET-MAD, varied the grains' slide, the boundary's number of atoms and its repeat, at the crystal's composition. r²SCAN relaxed the lowest candidates, and this is the lowest of those that ended soundly, or the simplest that ties with it."}, "in_the_perfect_crystal": [{"form": "in place of Al", "r²SCAN": {"site_without_the_guest": {"neighbours": "8 Rh at a mean 2.58 Å and 6 Al at a mean 2.98 Å", "Voronoi_volume_A3": 13.2}, "guest_to_neighbours_A": {"Rh": [2.59, 2.59, 2.59, 2.59, 2.59, 2.59, 2.59, 2.59], "Al": [2.99, 2.99, 2.99, 2.99, 2.99, 2.99]}, "guest_Voronoi_volume_A3": 13.4, "largest_move_of_the_host_A": 0.01, "guest_Bader_charge_e": 1.54}}], "at_the_boundary": [{"form": "in place of Al, 2.7 Å from the plane (the tightest site)", "such_places_per_nm2": 13.02, "r²SCAN": {"site_without_the_guest": {"neighbours": "8 Rh at a mean 2.61 Å and 6 Al at a mean 2.93 Å", "Voronoi_volume_A3": 13.3}, "guest_to_neighbours_A": {"Rh": [2.55, 2.55, 2.55, 2.64, 2.64, 2.64, 2.68, 2.69], "Al": [2.87, 2.87, 2.87, 3.03, 3.03, 3.03]}, "guest_Voronoi_volume_A3": 13.5, "largest_move_of_the_host_A": 0.04, "segregation_energy_eV": -0.18}}, {"form": "in place of Al, 1.2 Å from the plane (the roomiest site)", "such_places_per_nm2": 13.02, "r²SCAN": {"site_without_the_guest": {"neighbours": "4 Al at a mean 2.75 Å and 7 Rh at a mean 2.60 Å", "Voronoi_volume_A3": 13.6}, "guest_to_neighbours_A": {"Al": [2.48, 2.9, 2.9, 2.9], "Rh": [2.5, 2.55, 2.55, 2.55, 2.7, 2.71, 2.71]}, "guest_Voronoi_volume_A3": 13.9, "largest_move_of_the_host_A": 0.09, "segregation_energy_eV": 0.26}}], "lowest_form": {"segregation_energy_eV": {"r²SCAN": -0.18, "PBEsol": -0.17, "RPBE": -0.17}, "agreement": "The methods agree on the sign. In r²SCAN, PBEsol and RPBE the boundary binds the guest. They span 0.01 eV, or 6% of the largest."}, "cohesion": {"method": "The cell is parted at a weak cut, though not the weakest, by 13 Å of vacuum, with a dipole correction, and relaxed. The change in the work of separation is the guest's energy on the faces less that in its lowest form at the boundary (Rice and Wang's measure), so a positive one strengthens it and a negative one embrittles it. This is ideal brittle parting, with no plasticity, and it matters only as far as the guest gathers there. r²SCAN relaxed 3 of the potential's forms on the faces.", "lab_check": "Too few measurements could be compared to pass or fail our changes to cohesion in conducting compounds. r²SCAN had the right sign for 0 of 2 guests that mechanical tests find to strengthen NiAl's boundaries, or for 2 of 2 with the guest left where the cut finds it. No other compound was checked.", "doubts": ["Some of these results are doubtful; see the notes after them."], "with_the_guest_in_its_lowest_form_on_or_just_under_either_face": {"form": "in place of Al, 1.4 Å beneath the outermost plane of a face that ends in Al", "r²SCAN": {"site_without_the_guest": {"neighbours": "7 Rh at a mean 2.61 Å and 6 Al at a mean 2.96 Å", "Voronoi_volume_A3": 14.9}, "guest_to_neighbours_A": {"Rh": [2.51, 2.51, 2.51, 2.71, 2.72, 2.72, 2.85], "Al": [2.84, 2.84, 2.84, 3.12, 3.12, 3.12]}, "guest_Voronoi_volume_A3": 15.7, "largest_move_of_the_host_A": 0.06, "guest_Bader_charge_e": 1.49, "change_in_work_function_eV": -0.01, "segregation_energy_eV": -0.71}, "change_in_work_of_separation_eV_per_guest": {"r²SCAN": -0.53, "PBEsol": -0.46, "RPBE": -0.42}, "at_this_coverage": {"r²SCAN": {"J_m2": -0.14, "percent_of_the_clean_work": -4.2}}, "agreement": "The methods agree on the sign. In r²SCAN, PBEsol and RPBE it lowers the work of this parting, which may not be the easiest. They span 0.11 eV, or 21% of the largest."}, "with_the_guest_left_where_that_cut_finds_it": "the same form", "notes_on_the_results": {"doubts": ["So its faces are metastable, and the value of a guest that disturbs them is unsure by up to about 0.3 eV."]}}, "structure": {"about": "The lowest form at the boundary, relaxed in r²SCAN, in Å, from the guest outwards. The boundary is normal to z.", "cell": [[8.425, 0.0, 0.0], [4.212, 7.296, 0.0], [0.0, 0.0, 24.867]], "atoms": "Ti 0.00 0.00 0.00; Rh 0.00 2.44 0.76; Rh -2.11 -1.22 0.76; Rh 2.11 -1.22 0.76; Rh 0.00 -2.44 -0.99; Rh -2.12 1.22 -0.99; Rh 2.12 1.22 -0.99; Rh 0.00 0.00 -2.68; Rh 0.00 0.00 2.69; Al 2.13 1.23 1.48; Al -2.13 1.23 1.48; Al 0.00 -2.46 1.48; Al -2.11 -1.22 -1.80; Al 2.11 -1.22 -1.80; Al 0.00 2.44 -1.80; Al -2.11 -3.65 -0.03; Al -4.21 0.00 -0.03; Al 0.00 -2.43 -3.53; Al -2.10 1.22 -3.53; Al 2.10 1.22 -3.53; Al 2.11 1.21 3.92; Al -2.11 1.21 3.92; Al 0.00 -2.43 3.92; Rh 4.21 2.43 0.74; Rh -4.21 -2.43 -0.99; Rh -2.11 -3.65 -2.68; Rh 2.11 -3.65 -2.68; Rh 4.21 0.00 -2.68; Rh -2.10 -3.65 2.70; Rh 2.11 -3.65 2.70; Rh 4.21 0.00 2.70; Rh -2.11 -1.21 -4.39; Rh 2.11 -1.21 -4.39; Rh 0.00 2.44 -4.39; Al -4.21 -2.43 1.48; Al 4.21 2.43 -1.81; Rh 0.00 2.42 4.63; Rh -2.10 -1.22 4.63; Rh 2.10 -1.22 4.63; Al 0.00 0.00 -5.28; Al 0.00 0.00 5.42; Al -4.21 -2.43 -3.53; Al -4.21 -2.43 3.92; Rh 0.00 -2.43 -6.07; Rh -2.11 1.22 -6.07; Rh 2.11 1.22 -6.07; Rh 4.21 2.44 -4.39; Rh 4.21 2.43 4.64; Al -2.11 -3.64 -5.27; Al 2.11 -3.64 -5.27; Al 4.21 0.00 -5.27; Rh 2.11 1.21 6.37; Rh -2.11 1.21 6.37; Rh 0.00 -2.43 6.37; Al 2.11 3.65 5.41; Al -2.11 3.65 5.41; Al -4.21 0.00 5.41; Al -6.32 -3.65 -0.03; Al -2.11 -1.21 -7.04; Al 2.11 -1.21 -7.04; Al 0.00 2.44 -7.04; Al 0.00 2.43 7.17; Al 2.11 -1.22 7.17; Al -2.11 -1.22 7.17; Rh -4.21 -2.43 -6.07; Rh 0.00 0.00 -7.81; Rh -4.21 -2.43 6.37; Rh 0.00 0.00 8.05; Al 4.21 2.44 -7.04; Al 4.21 2.43 7.18; Al 0.00 -2.43 -8.52; Al -2.11 1.22 -8.52; Al 2.11 1.22 -8.52; Rh -2.11 -3.64 -7.81; Rh 2.11 -3.64 -7.81; Rh 4.21 0.00 -7.81; Rh -4.21 0.00 8.05; Rh -2.11 -3.65 8.05; Al 0.00 -2.43 8.91; Al -2.11 1.22 8.91; Al 2.11 1.22 8.91; Al -4.21 -2.43 -8.52; Rh -2.11 -1.21 -9.75; Rh 2.11 -1.21 -9.75; Rh 0.00 2.44 -9.75; Rh -2.11 -1.21 9.77; Rh 2.11 -1.21 9.77; Rh 0.00 2.43 9.77; Al -4.21 -2.43 8.91; Al 0.00 0.00 10.65; Rh -6.32 -3.65 8.05; Rh 4.21 2.44 -9.75; Rh 4.21 2.43 9.77; Al 0.00 -2.43 -10.97; Al -2.11 1.22 -10.97; Al 2.11 1.22 -10.97; Al -2.11 -3.64 10.64; Al 2.11 -3.64 10.64; Al 4.21 0.00 10.64; Rh 0.00 0.00 -11.68; Rh 0.00 -2.43 11.45; Rh -2.11 1.22 11.45; Rh 2.11 1.22 11.45; Al -4.21 -2.43 -10.97; Rh -2.11 -3.64 -11.68; Rh 2.11 -3.64 -11.68; Rh 4.21 0.00 -11.68; Rh -4.21 -2.43 11.45; Al -2.11 -1.21 12.41; Al 2.11 -1.21 12.41; Al 0.00 2.44 12.41; Al 4.21 2.44 12.41"}, "run_times": ["relaxations with the learned potential PET-MAD, which propose the guest's sites, 3 runs (112 to 128 atoms): 54 to 68 s each on 16 vCPUs (AMD EPYC, Intel Xeon).", "r²SCAN relaxation, 11 runs (112 to 128 atoms): 67 to 590 s each on 8 vCPUs (AMD EPYC, Intel Xeon).", "r²SCAN single point, with a search for lower electronic states, in the DFT code (128 atoms): 32 s on one H100.", "r²SCAN single point, with a search for lower electronic states, in the DFT code, 3 runs (112 to 128 atoms): 211 to 880 s each on 16 vCPUs (AMD EPYC, Intel Xeon).", "PBEsol stresses of the perfect crystal, for its lattice, in the DFT code (2 atoms): 10 s on 16 vCPUs (AMD EPYC).", "PBEsol single point, with a search for lower electronic states, in the DFT code (128 atoms): 69 s on 16 vCPUs (AMD EPYC).", "PBEsol single point, with a search for lower electronic states, in the DFT code (128 atoms): 21 s on one H100.", "RPBE stresses of the perfect crystal, for its lattice, in the DFT code (2 atoms): 8 s on 16 vCPUs (AMD EPYC).", "RPBE single point, with a search for lower electronic states, in the DFT code (128 atoms): 166 s on 16 vCPUs (Intel Xeon).", "RPBE single point, with a search for lower electronic states, in the DFT code (128 atoms): 17 s on one H200.", "r²SCAN single point, with a search for lower electronic states, in the DFT code, 3 runs (112 atoms): 701 to 968 s each on 8 vCPUs (Intel Xeon).", "PBEsol single point, with a search for lower electronic states, in the DFT code, 4 runs (112 atoms): 294 to 715 s each on 8 vCPUs (AMD EPYC, Intel Xeon).", "RPBE single point, with a search for lower electronic states, in the DFT code, 4 runs (112 atoms): 403 to 572 s each on 8 vCPUs (AMD EPYC, Intel Xeon).", "r²SCAN single point, with a search for lower electronic states, in the DFT code (112 atoms): 47 s on one H200."]}